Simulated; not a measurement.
{"formula": "LaHfCu10", "space_group": "Pmmm", "property": "Bader charges", "method": {"name": "r²SCAN, with Bader's analysis of the density", "program": "our DFT code", "known_error": "In our tests on over 100 crystals, our DFT code's and VASP's mean charges of an element differed by 0.01 e in the median, and by about 0.3 e at most, in perchlorates, where our DFT code's match a calculation with all the electrons."}, "notes": ["Sites are numbered by element in the order of the structure's list, and are given only where an element's atoms differ by 0.05 e or more.", "A Bader charge is not an oxidation state: in a salt it's usually smaller, and in an alloy it also counts how the atoms share the space.", "Our own script averages the atoms' charges, and gives any maximum of the density on a bond between two like atoms of a non-metal or metalloid to those atoms.", "Electrons between the atoms, as in an electride, count as an atom's unless the density has a maximum there.", "The values leave out spin–orbit coupling."], "values": {"mean_charges_e": {"La": 1.46, "Hf": 1.71, "Cu": -0.32}, "charges_of_unlike_sites_e": {"Cu1": -0.24, "Cu2": -0.32, "Cu3": -0.36, "Cu4": -0.38, "Cu5": -0.28}, "mean_basin_volumes_Å3": {"La": 20.8, "Hf": 15.2, "Cu": 13.8}}, "structure": {"cell": {"a": 4.054, "b": 4.963, "c": 8.628}, "sites": [["La", "1a", 0, 0, 0], ["Hf", "1g", 0, 0.5, 0.5], ["Cu", "1d", 0.5, 0, 0.5], ["Cu", "1f", 0.5, 0.5, 0], ["Cu", "2q", 0, 0, 0.3448], ["Cu", "2r", 0, 0.5, 0.183], ["Cu", "4v", 0.5, 0.2577, 0.2641]], "relaxed_in": "r²SCAN", "starting_structure": "a calculated one from the Alexandria database"}, "ground_state": {"method": "r²SCAN", "program": "our DFT code", "energy_above_hull_meV_per_atom": 54, "magnetic_order": "none"}, "repeats": [{"of": "Bader's analysis", "report": ["The program critic2 divided VASP's r²SCAN density of our DFT code's structure among the atoms by Bader's method.", "Bader charges, in e, as each element's mean: La +1.45, Hf +1.66 and Cu −0.31.", "Where an element's atoms differ, their charges by site are: Cu1 −0.24, Cu2 −0.32, Cu3 −0.36, Cu4 −0.37 and Cu5 −0.27."]}], "run_times": {"this_property": ["Our DFT code, r²SCAN single point with Bader charges (12 atoms, 504 k-points): 90 s on 4 vCPUs (Intel Xeon)."]}}